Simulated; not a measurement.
{"formula": "Cu5PuBr12", "space_group": "C2/m", "property": "relaxed structure and formation energy", "method": {"name": "r²SCAN+rVV10", "program": "dft", "known_error": "On compounds of Pa to Cm in our tests, with or without rVV10, it missed over 50 measured formation enthalpies by 0.07 to 0.08 eV per atom and 147 volumes by 2.2% on average."}, "notes": ["A learned potential took the relaxation's first steps, and DFT finished it. No distortion of lower symmetry was looked for, except any that an order of spins or orbitals brings, so the crystal may be unstable against one.", "The values with spin–orbit coupling rest on a further run, with no atom moved and the spins started along c. All the others leave it out. With Pa to Cm we haven't tested the coupling's effect on the formation energy against measurement, and it can differ much between functionals and between programs.", "The hull is built from a list of measured and predicted phases of these elements, in the same method. Most of those were relaxed by a learned potential and then loosely by DFT, which in a few left the potential's cell as it was.", "In our tests the cohesive energies of 22 transition metals missed by 0.4 eV per atom on average, and a compound carries its elements' errors in proportion.", "In our tests the cohesive energies of Th to Cm missed by up to 1 eV per atom.", "The density takes Pu's mass number as 244.", "A label such as Cu1 counts that element's sites, in the structure's order.", "The formation energy is relative to fcc Cu, distorted δ-Pu (not its usual form, antiferromagnetic in r²SCAN+rVV10, unlike the real metal) and solid Br₂.", "Our list of phases has no other structure of this formula, so none was compared.", "r²SCAN binds monovalent Cu in halides too weakly against divalent Cu and the metal, by 0.3 to 0.5 eV for each Cu atom in our tests against measurement. So it makes the real CuCl, CuBr and CuI unstable, and halides with less Cu too stable.", "A partly filled 5f shell has several states in r²SCAN, and a calculation can end in one that is up to 0.1 eV per atom above the lowest, with another gap and another ranking of the magnetic orders.", "The moments on plutonium are the spins alone, without the orbital moment, which opposes the spin and is usually as large or larger. The real moments on plutonium, and their order, may be quite different, or they may vanish. With five 5f electrons plutonium's real moment is about 1 μB at most, and with six it is zero, so a larger spin here doesn't mean a larger real moment.", "Plutonium has no stable isotope, so this crystal is radioactive.", "Without a U, r²SCAN+rVV10 can turn an insulating oxide or halide with moments into a metal.", "r²SCAN+rVV10 can give a metal moments that are too large, or that the real one lacks, and can choose the wrong order."], "caution": "Some of these results are doubtful; see the notes after them.", "values": {"formation_energy_eV_per_atom": -0.72, "energy_above_hull_meV_per_atom": 36, "cohesive_energy_eV_per_atom": 3.06, "band_gap_eV": 0.0, "states_at_fermi_level_per_eV_per_atom": 0.45, "unenhanced_sommerfeld_coefficient_mJ_per_K2_per_mol_of_atoms": 1.06, "density_g_per_cm3": 5.4, "volume_Å3_per_atom": 26.0, "magnetic_order": "ferrimagnetic", "kind_of_order_is_decided_in_this_method": false, "net_moment_μB_per_formula_unit": 3.0, "formation_energy_with_spin_orbit_eV_per_atom": -0.715, "band_gap_with_spin_orbit_eV": 0.0, "states_at_fermi_level_with_spin_orbit_per_eV_per_atom": 0.52, "dimensions_of_bonding": 2, "is_polar": false, "nearest_neighbours_Å": {"Cu–Br": 2.44, "Pu–Br": 2.79}, "neighbours": {"Cu1, Cu2 and Cu3": "6 Br (4 at 2.44 to 2.57 and 2 at 2.90 to 3.07 Å) [CuBr₆ octahedron, uneven bonds, angles 84 to 105°]", "Pu": "6 Br (4 at 2.79 and 2 at 2.90 Å) [PuBr₆ octahedron, angles 86 to 94°]", "Br1": "2 Cu at 2.57 Å (96° apart) and 1 Pu at 2.90 Å", "Br2 and Br4": "3 Cu (2 at 2.44 to 2.45 and 1 at 3.05 to 3.07 Å, the nearest two 94° apart)", "Br3": "2 Cu at 2.50 and 2.90 Å and 1 Pu at 2.79 Å"}, "shortest_distances_of_other_pairs_Å": {"Cu–Pu": 3.46, "Cu–Cu": 3.58}, "lowest_mixture_of_other_formulas": [{"formula": "CuBr2", "space_group": "C2/m", "share_of_atoms": 0.583, "formation_energy_eV_per_atom": -0.422, "structure_is_from": "the Materials Project"}, {"formula": "PuBr3", "space_group": "C2/m", "share_of_atoms": 0.222, "formation_energy_eV_per_atom": -1.936, "structure_is_from": "the Materials Project"}, {"formula": "Cu3Br4", "space_group": "P-43m", "share_of_atoms": 0.194, "formation_energy_eV_per_atom": -0.405, "structure_is_from": "OQMD"}], "energy_above_that_mixture_meV_per_atom": 36}, "structure": {"cell": {"a": 7.027, "b": 10.751, "c": 12.796, "beta": 104.48}, "sites": [["Cu", "2a", 0, 0, 0], ["Cu", "4g", 0, 0.3335, 0], ["Cu", "4h", 0, 0.1779, 0.5], ["Pu", "2d", 0, 0.5, 0.5], ["Br", "4i", 0.0876, 0, 0.3862], ["Br", "4i", 0.3313, 0, 0.8823], ["Br", "8j", -0.0996, 0.3189, 0.6327], ["Br", "8j", 0.1706, 0.1661, 0.1162]], "relaxed_in": "r²SCAN+rVV10", "before_relaxation": {"source": "a calculated one from the Alexandria database", "space_group": "C2/m", "cell": {"a": 9.163, "b": 10.362, "c": 13.867, "beta": 102.1}, "sites": [["Cu", "2a", 0, 0, 0], ["Cu", "4g", 0, 0.3333, 0], ["Cu", "4h", 0, 0.1791, 0.5], ["Pu", "2d", 0, 0.5, 0.5], ["Br", "4i", 0.1875, 0, 0.4997], ["Br", "4i", 0.3778, 0, 0.8908], ["Br", "8j", 0.0448, 0.3083, 0.645], ["Br", "8j", 0.1228, 0.1665, 0.1087]]}}, "notes_on_the_results": {"notes": ["The states at the Fermi level are averaged over about 0.1 eV. Its bands overlap so little that this average may be what gives it most of them, so they and the Sommerfeld coefficient are only rough.", "The crystal's relaxation moved far from the starting structure.", "Through their 6 Br, Cu1 and Cu2 each share edges with 6 Cu. Through its 6 Br, Cu3 shares edges with 3 Cu and 3 Pu. Through its 6 Br, Pu shares edges with 6 Cu.", "The strongest bonds, judged by their lengths, form layers, and the shortest contact between those is Br–Br at 3.75 Å.", "The magnetic order is undecided, since the lowest states are too close to rank with confidence.", "Any gap is under 0.05 eV, as the valence and conduction bands touch or nearly do. r²SCAN puts the filled 5f levels of plutonium too high and the empty ones too low, which can close a gap, and then makes its magnetic order unreliable."]}, "run_times": {"relaxation_and_ground_state": ["The learned potential PET-OMat, first guess at the structure, which DFT may not use (18 atoms): 8 s on 4 vCPUs (AMD EPYC).", "r²SCAN+rVV10 single point, 54 runs (spin-polarised): from 24 s (18 atoms, 45 k-points, light settings) to 27 min (36 atoms, 24 k-points, light settings) on 16 vCPUs, summing to 6.2 h.", "r²SCAN+rVV10 single point, 3 runs (36 atoms, spin-polarised): from 19 min (32 k-points, light settings) to 53 min (112 k-points) on 32 vCPUs, summing to 1.7 h.", "r²SCAN+rVV10 relaxation, with its SCF unconverged, 2 runs (18 atoms, spin-polarised): 4.3 min (72 k-points) and 9.3 min (256 k-points) on 16 vCPUs (Intel Xeon).", "r²SCAN+rVV10 relaxation, 8 runs (spin-polarised): from 19 min (18 atoms, 189 k-points, 7 steps) to 1.8 h (18 atoms, 72 k-points, 27 steps) on 32 vCPUs, summing to 5.7 h.", "r²SCAN+rVV10 relaxation, 9 runs (spin-polarised): from 1.8 min (18 atoms, 108 k-points, 2 steps) to 35 min (36 atoms, 54 k-points, 7 steps) on 16 vCPUs, summing to 2.5 h.", "r²SCAN+rVV10 single point, with its SCF unconverged (36 atoms, 32 k-points, spin-polarised, light settings): 4.8 min on 16 vCPUs (Intel Xeon).", "r²SCAN+rVV10 single point with band energies, 3 runs (18 atoms, 256 k-points, spin-polarised): from 4.6 min (bands at 162 k-points) to 7.8 min (bands at 106 k-points) on 16 vCPUs (Intel Xeon), summing to 20 min.", "r²SCAN+rVV10 single point with density of states (18 atoms, 45 k-points, 360-point k-mesh for the density of states, spin-polarised): 2.1 min on 16 vCPUs (AMD EPYC).", "r²SCAN+rVV10+SOC single point with density of states (18 atoms, 45 k-points, 360-point k-mesh for the density of states): 7.1 min on 16 vCPUs (AMD EPYC).", "Together these used 388 vCPU-hours."]}}